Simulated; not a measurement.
{"formula": "Mn7(PO4)6", "space_group": "P-1", "property": "relaxed structure and formation energy", "method": {"name": "r²SCAN+U (U = 1.7 eV on Mn)", "program": "dft", "known_error": "On oxides and halides with a U in our tests, it missed measured formation enthalpies by 0.03 eV per atom and volumes by 1% on average. Its competing phases and elements may have used any of our builds. Put on one zero, their energies agreed within 0.13 meV per atom in nine of ten, but about one magnetic run in fifty ended in another state."}, "notes": ["The hull is built from a list of measured and predicted phases of these elements, in the same method. Most of those were relaxed by a learned potential and then loosely by DFT, which in a few left the potential's cell as it was.", "The energies of the metals with a U, and of O₂, F₂ and Cl₂, each have a shift that is fitted to measured formation enthalpies.", "A label such as Mn1 counts that element's sites, in the structure's order.", "The formation energy is relative to Mn's fitted energy, black P (measured enthalpies usually start from red P or else from white P, which lies higher) and O₂'s fitted energy.", "Our list of phases has no other structure of this formula, so none was compared.", "The relaxed crystal is itself among the listed phases, one from the Materials Project.", "In our tests on oxides of divalent Mn or Ni, the gap in r²SCAN with a U was mostly too narrow, by up to 1.8 eV.", "r²SCAN+U can choose the wrong magnetic order, or give one to a crystal that really has none."], "caution": "Some of these results are doubtful; see the notes after them.", "structure": {"cell": {"a": 6.337, "b": 8.335, "c": 9.148, "alpha": 100.46, "beta": 108.38, "gamma": 103.18}, "sites": [["Mn", "1a", 0, 0, 0], ["Mn", "2i", 0.0631, 0.7543, 0.544], ["Mn", "2i", 0.2689, 0.8007, 0.2546], ["Mn", "2i", 0.3659, 0.4457, 0.1069], ["P", "2i", 0.1092, 0.6115, 0.8518], ["P", "2i", 0.2376, 0.1641, 0.7733], ["P", "2i", 0.392, 0.2248, 0.3654], ["O", "2i", 0.0186, 0.2041, 0.6654], ["O", "2i", 0.1019, 0.6113, 0.6835], ["O", "2i", 0.1156, 0.5217, 0.1606], ["O", "2i", 0.1454, 0.7821, 0.9625], ["O", "2i", 0.2246, 0.9807, 0.7141], ["O", "2i", 0.2279, 0.2008, 0.9433], ["O", "2i", 0.2413, 0.2572, 0.4621], ["O", "2i", 0.2731, 0.0511, 0.2377], ["O", "2i", 0.3123, 0.5347, 0.9222], ["O", "2i", 0.3678, 0.771, 0.5135], ["O", "2i", 0.4414, 0.369, 0.2867], ["O", "2i", 0.461, 0.2841, 0.7747]], "relaxed_in": "r²SCAN+U (U = 1.7 eV on Mn)", "before_relaxation": {"source": "a calculated one from the Materials Project", "space_group": "P-1", "cell": {"a": 6.265, "b": 8.128, "c": 9.308, "alpha": 102.36, "beta": 108.54, "gamma": 101.45}, "sites": [["Mn", "1a", 0, 0, 0], ["Mn", "2i", 0.0411, 0.7288, 0.5301], ["Mn", "2i", 0.2647, 0.8027, 0.2742], ["Mn", "2i", 0.3695, 0.448, 0.1082], ["P", "2i", 0.0993, 0.6006, 0.8381], ["P", "2i", 0.2363, 0.1443, 0.7719], ["P", "2i", 0.4018, 0.2309, 0.3716], ["O", "2i", 0.0265, 0.1991, 0.6653], ["O", "2i", 0.0775, 0.5767, 0.6656], ["O", "2i", 0.117, 0.5339, 0.1619], ["O", "2i", 0.1181, 0.7804, 0.9329], ["O", "2i", 0.2065, 0.9533, 0.7075], ["O", "2i", 0.2209, 0.1877, 0.9377], ["O", "2i", 0.2591, 0.2728, 0.4727], ["O", "2i", 0.2821, 0.0464, 0.2491], ["O", "2i", 0.3153, 0.5367, 0.9176], ["O", "2i", 0.3545, 0.7602, 0.5068], ["O", "2i", 0.4402, 0.366, 0.2864], ["O", "2i", 0.4676, 0.257, 0.7774]]}}, "values": {"formation_energy_eV_per_atom": -2.367, "energy_above_hull_meV_per_atom": 5, "band_gap_eV": 0.53, "gap_is_direct": false, "least_direct_gap_eV": 0.74, "density_g_per_cm3": 3.69, "volume_Å3_per_atom": 11.6, "magnetic_order": "ferrimagnetic", "kind_of_order_is_decided_in_this_method": false, "net_moment_μB_per_formula_unit": 21.0, "dimensions_of_bonding": 3, "is_polar": false, "nearest_neighbours_Å": {"P–O": 1.5, "Mn–O": 1.83}, "neighbours": {"Mn1 and Mn3": "6 O at 2.07 to 2.50 Å", "Mn2": "5 O at 1.89 to 2.02 Å", "Mn4": "6 O at 1.83 to 2.16 Å [MnO₆ octahedron, uneven bonds, angles 78 to 111°]", "P1, P2 and P3": "4 O at 1.50 to 1.58 Å", "O1, O3, O6, O8, O9 and O12": "1 P at 1.53 to 1.58 Å and 2 Mn at 1.93 to 2.20 Å", "O2, O5, O7 and O11": "1 P at 1.50 to 1.53 Å and 1 Mn at 1.83 to 2.02 Å (P–O–Mn 139 to 149°)", "O4": "1 P at 1.51 Å and 2 Mn at 2.24 and 2.50 Å", "O10": "1 P at 1.56 Å and 2 Mn at 2.01 and 2.33 Å"}, "shortest_distances_of_other_pairs_Å": {"Mn–Mn": 3.09}, "lowest_mixture_of_other_formulas": [{"formula": "MnPO4", "space_group": "P2_1/c", "share_of_atoms": 0.513, "formation_energy_eV_per_atom": -2.34, "structure_is_by_analogy": true}, {"formula": "Mn2P2O7", "space_group": "C2/m", "share_of_atoms": 0.396, "formation_energy_eV_per_atom": -2.459}, {"formula": "Mn7O8(PO4)", "space_group": "I4_1/acd", "share_of_atoms": 0.09, "formation_energy_eV_per_atom": -2.173, "structure_is_by_analogy": true}], "energy_above_that_mixture_meV_per_atom": 5}, "notes_on_the_results": {"notes": ["DFT reaches this structure both by itself and after a learned potential has taken the relaxation's first steps. No distortion of lower symmetry was looked for, except any that an order of spins or orbitals brings, so the crystal may be unstable against one.", "Through its 5 to 6 O, each Mn shares edges with 1 to 3 Mn, and corners with 0 to 2 Mn (Mn–O–Mn 117°) and 5 to 6 P. Through their 4 O, P1 and P2 each share corners with 7 Mn. Through its 4 O, P3 shares corners with 6 Mn.", "The magnetic order is undecided, since the lowest states are too close to rank with confidence.", "The gap depends on the order: in r²SCAN+U and on the same k-points, another state, with opposed spins and no net moment, has a gap that is 0.31 eV wider.", "Occupations of the d shells' natural orbitals, out of 1 for each spin, with U = 1.7 eV on Mn: Mn1, majority 1.00 × 3, 0.99 × 2 and minority 0.08, 0.07, 0.02 × 3; Mn2, majority 0.99 × 3, 0.98, 0.44 and minority 0.22, 0.12, 0.08, 0.07, 0.06; Mn3, majority 1.00 × 2, 0.99 × 2, 0.98 and minority 0.09, 0.06, 0.03, 0.02 × 2; Mn4, majority 1.00, 0.99 × 3, 0.43 and minority 0.22, 0.13, 0.08, 0.07, 0.04.", "The electrons with a U may settle in several states, and this is the lowest that a search found in this cell.", "The band gap is indirect, from a point near k = (−0.52, 0.3, 0.4) to Γ. Both edges of the gap belong to the majority spin. The least direct gap within one spin lies at a point near k = (0.01, 0.1, 0.07). Here k is in the reciprocal axes of the conventional cell."]}, "run_times": {"relaxation_and_ground_state": ["The learned potential PET-OMat, first guess at the structure, which DFT may not use (37 atoms): 22 s on 4 vCPUs (AMD EPYC).", "r²SCAN+U single point, 6 runs (37 atoms, spin-polarised): from 36 s (24 k-points) to 4.1 min (96 k-points) on 4 vCPUs, summing to 11 min.", "r²SCAN+U single point (37 atoms, 96 k-points, spin-polarised): 40 s on 16 vCPUs (AMD EPYC).", "r²SCAN+U search for the lowest filling of the orbitals, 3 runs (37 atoms, 8 k-points, spin-polarised, light settings): 46 s to 2.3 min each on 4 vCPUs, summing to 4.7 min.", "r²SCAN+U relaxation, 2 runs (37 atoms, spin-polarised): 73 s (60 k-points, 10 steps) and 1.9 min (45 k-points, 13 steps) on 16 vCPUs (AMD EPYC).", "r²SCAN+U single point, 59 runs (spin-polarised): from 8 s (37 atoms, 12 k-points, light settings) to 88 s (74 atoms, 48 k-points) on 16 vCPUs (AMD EPYC), summing to 38 min.", "r²SCAN+U relaxation, 3 runs (spin-polarised): from 67 s (37 atoms, 60 k-points, 8 steps) to 1.9 min (74 atoms, 24 k-points, 7 steps) on 16 vCPUs (AMD EPYC), summing to 4.5 min.", "r²SCAN+U single point with band energies, 3 runs (37 atoms, 96 k-points, spin-polarised): from 58 s (bands at 15 k-points) to 1.7 min (bands at 185 k-points) on 16 vCPUs (AMD EPYC), summing to 3.9 min.", "Together these used 15 vCPU-hours."]}}